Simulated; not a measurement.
{"formula": "Ti2FeNi", "space_group": "P4/mmm", "property": "a calculation that gave no result", "of": {"calculation": "the spins' linear response", "settings": {"transition": "Curie", "functional": "r2SCAN"}}, "method": {"name": "the spins' linear response, for the crystal as relaxed in r²SCAN", "program": "dft"}, "notes": ["The remaining notes are on the crystal's structure and ground state.", "r²SCAN puts the magnetic metals Cr, Fe and Co too low in energy beside many of their compounds, so one that has been made can seem unstable, most of all where that element is among its competing phases.", "r²SCAN can give a metal moments that are too large, or that the real one lacks, and can choose the wrong order."], "caution": "The crystal's structure or ground state is in some doubt; see the notes after the results.", "structure": {"cell": {"a": 3.006, "c": 5.897}, "sites": [["Ti", "2g", 0, 0, 0.2451], ["Fe", "1c", 0.5, 0.5, 0], ["Ni", "1d", 0.5, 0.5, 0.5]], "relaxed_in": "r²SCAN", "starting_structure": "a calculated one from the Alexandria database"}, "ground_state": {"method": "r²SCAN", "program": "dft", "energy_above_hull_meV_per_atom": 21, "magnetic_order": "ferromagnetic", "kind_of_order_is_decided_in_this_method": false}, "notes_on_the_results": {"notes": ["The calculation in r²SCAN gave no ordering temperature. The response couldn't be completed, as happens where a moment dies on the finer mesh or the state is unstable, so there are no values.", "The remaining notes are on the crystal's structure and ground state.", "The magnetic order is undecided, since the lowest states are too close to rank with confidence."]}, "run_times": {"this_calculation": ["r²SCAN single point (4 atoms, 294 k-points, spin-polarised, light settings): 5 s on 4 vCPUs (AMD EPYC).", "r²SCAN single point with exchange couplings, stopped by an error (4 atoms, 1,728 k-points, spin-polarised): 3.1 min on 16 vCPUs (AMD EPYC).", "Together these used 50 vCPU-minutes."]}}